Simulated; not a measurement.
{"formula": "BaCa5Te6", "space_group": "C2/m", "property": "effective masses", "method": {"name": "r²SCAN+rVV10 without spin–orbit coupling or phonons, as the bare bands' conductivity masses, averaged over each edge's carriers at 300 K", "program": "The DFT code and BoltzTraP2 26.3.1", "known_error": "In our tests against HSE06 with spin–orbit coupling, r²SCAN's mean masses were 8% off for the electrons of 12 semiconductors and 13% off for the holes of nine, which were mostly too light."}, "notes": ["A carrier's mass is the harmonic mean over directions.", "The distance to the next band is the least at one k-point, among the states within 0.1 eV of the edge.", "Spin–orbit coupling on its heavy atoms can change the masses markedly.", "Coordinates of k are in the reciprocal axes of the conventional cell.", "The remaining notes are on the crystal's structure and ground state.", "The gap in r²SCAN+rVV10 is typically 20 to 30% too narrow, by our tests.", "With spin–orbit coupling a gap in r²SCAN+rVV10 is usually too narrow, so it needn't be nearer the real one than the gap without."], "structure": {"cell": {"a": 7.926, "b": 13.724, "c": 7.918, "beta": 109.57}, "sites": [["Ba", "2a", 0, 0, 0], ["Ca", "2d", 0, 0.5, 0.5], ["Ca", "4g", 0, 0.3323, 0], ["Ca", "4h", 0, 0.1632, 0.5], ["Te", "4i", 0.2622, 0, 0.7416], ["Te", "8j", 0.2391, 0.3257, 0.7414]], "relaxed_in": "r²SCAN+rVV10", "starting_structure": "a calculated one from the Alexandria database"}, "values": {"electron_mass_mₑ": 0.38, "electron_masses_by_direction_mₑ": {"along b": 0.38, "across that direction": 0.37}, "electron_density_of_states_mass_mₑ": 0.96, "effective_density_of_conduction_states_at_300_K_per_cm3": 2.4e+19, "conduction_bottom_at": "zone-boundary point k = (0.5, 0.5, −0.5)", "distance_to_the_next_conduction_band_eV": 0.5, "hole_mass_mₑ": 0.62, "hole_masses_by_direction_mₑ": {"along [101]": 0.59, "along b": 0.63, "along [10−1]": 0.65}, "hole_density_of_states_mass_mₑ": 0.93, "effective_density_of_valence_states_at_300_K_per_cm3": 2.3e+19, "valence_top_at": "Γ", "distance_to_the_next_valence_band_eV": 0.0}, "ground_state": {"method": "r²SCAN+rVV10", "program": "dft", "energy_above_hull_meV_per_atom": 25, "magnetic_order": "none"}, "run_times": {"this_property": ["r²SCAN+rVV10 single point with band energies, 6 runs (12 atoms, 3×3×3 k-mesh): from 15 s (bands at 46 k-points) to 28 s (bands at 280 k-points) on 16 vCPUs (AMD EPYC), summing to 2.4 min.", "BoltzTraP2, band interpolation and Boltzmann transport (12 atoms, 5 bands, 804 irreducible k-points): 33 s on 4 vCPUs (AMD EPYC).", "Together these used 40 vCPU-minutes."]}}